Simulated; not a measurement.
{"formula": "Y2PdPt", "space_group": "Pmc2_1", "property": "relaxed structure and formation energy", "method": {"name": "r²SCAN", "program": "our DFT code", "known_error": "On alloys and other crystals with few anions or none in our tests, it missed measured formation enthalpies by 0.05 eV per atom and volumes by 1.5% on average. Its competing phases and elements may have used any of our builds. Put on one zero, their energies agreed within 0.13 meV per atom in nine of ten, but about one magnetic run in fifty ended in another state."}, "notes": ["A learned potential took the relaxation's first steps, and DFT finished it. No distortion of lower symmetry was looked for, except any that an order of spins or orbitals brings, so the crystal may be unstable against one.", "The values with spin–orbit coupling rest on a further run, with no atom moved. All the others leave it out. In our tests on six compounds, our DFT code and VASP differed by 0.01 eV per atom on average in the coupling's effect on the formation energy.", "The hull is built from a list of measured and predicted phases of these elements, in the same method. Most of those were relaxed by a learned potential and then loosely by DFT, which in a few left the potential's cell as it was.", "In our tests the cohesive energies of 22 transition metals missed by 0.4 eV per atom on average, and a compound carries its elements' errors in proportion.", "The states at the Fermi level are averaged over about 0.1 eV.", "A label such as Y1 counts that element's sites, in the structure's order.", "The formation energy is relative to hcp Y (ferromagnetic in r²SCAN, unlike the real metal; the moments lower that metal by about 40 meV per Y atom), fcc Pd (ferromagnetic in r²SCAN, unlike the real metal; the moments lower that metal by about 10 meV per Pd atom) and fcc Pt."], "caution": "Some of these results are doubtful; see the notes after them.", "structure": {"cell": {"a": 4.536, "b": 5.543, "c": 7.045}, "sites": [["Y", "2a", 0, 0.1041, 0], ["Y", "2b", 0.5, 0.3875, 0.3673], ["Pd", "2a", 0, 0.4067, 0.6436], ["Pt", "2b", 0.5, 0.1017, 0.7262]], "relaxed_in": "r²SCAN", "before_relaxation": {"source": "a calculated one from the Open Quantum Materials Database", "space_group": "Pmc2_1", "cell": {"a": 4.566, "b": 5.58, "c": 7.039}, "sites": [["Y", "2a", 0, 0.1037, 0], ["Y", "2b", 0.5, 0.3892, 0.3661], ["Pd", "2a", 0, 0.4042, 0.642], ["Pt", "2b", 0.5, 0.098, 0.7252]]}}, "values": {"formation_energy_eV_per_atom": -1.147, "energy_above_hull_meV_per_atom": 0, "cohesive_energy_eV_per_atom": 5.65, "band_gap_eV": 0.0, "states_at_fermi_level_per_eV_per_atom": 0.62, "unenhanced_sommerfeld_coefficient_mJ_per_K2_per_mol_of_atoms": 1.45, "density_g_per_cm3": 8.99, "volume_Å3_per_atom": 22.14, "magnetic_order": "none", "formation_energy_with_spin_orbit_eV_per_atom": -1.13, "band_gap_with_spin_orbit_eV": 0.0, "states_at_fermi_level_with_spin_orbit_per_eV_per_atom": 0.6, "dimensions_of_bonding": 3, "is_polar": true, "nearest_neighbours_Å": {"Pd–Pt": 2.89, "Y–Pd": 2.89, "Y–Pt": 2.89}, "neighbours": {"Y1": "3 Pd (1 at 2.89, 1 at 3.01 and 1 at 3.02 Å), 4 Pt (2 at 2.98 and 2 at 3.00 Å) and 8 Y at 3.67 to 3.78 Å", "Y2": "3 Pt (1 at 2.89, 1 at 2.98 and 1 at 3.00 Å), 4 Pd at 2.99 Å and 8 Y (2 at 3.67, 4 at 3.74 and 2 at 3.78 Å)", "Pd": "2 Pt at 2.89 Å and 7 Y at 2.89 to 3.02 Å", "Pt": "2 Pd at 2.89 Å and 7 Y (1 at 2.89, 3 at 2.98 and 3 at 3.00 Å)"}, "shortest_distances_of_other_pairs_Å": {"Pd–Pd": 3.67, "Pt–Pt": 3.7}, "lowest_mixture_of_other_formulas": [{"formula": "Y3Pd2Pt", "space_group": "P2_1/m", "share_of_atoms": 0.6, "formation_energy_eV_per_atom": -1.073, "structure_is_by_analogy": true}, {"formula": "Y4PdPt3", "space_group": "Pm", "share_of_atoms": 0.4, "formation_energy_eV_per_atom": -1.251, "structure_is_from": "OQMD"}], "energy_above_that_mixture_meV_per_atom": -3}, "notes_on_the_results": {"notes": ["Another structure of this formula, one from Alexandria in space group P2_1/m, lies 3 meV per atom above the crystal, which counts as a tie, and has nearly the same volume.", "The relaxed crystal is itself among the listed phases, one built by analogy with a form of Dy₂PdPt.", "No lower state came from starting with parallel or opposed spins."]}, "run_times": {"relaxation_and_ground_state": ["The learned potential PET-MAD, first guess at the structure, which DFT may not use (8 atoms): 10 s on 4 vCPUs (AMD EPYC).", "Our DFT code, r²SCAN single point, 10 runs (8 atoms): from 11 s (180 k-points, light settings) to 30 s (180 k-points, spin-polarised, light settings) on 4 vCPUs (AMD EPYC), summing to 3.4 min.", "Our DFT code, r²SCAN single point, 2 runs (16 atoms, 96 k-points, spin-polarised, light settings): 18 to 19 s each on 16 vCPUs (AMD EPYC).", "Our DFT code, r²SCAN relaxation (8 atoms, 240 k-points, 5 steps): 15 s on 16 vCPUs (AMD EPYC).", "Our DFT code, r²SCAN single point with band energies (8 atoms, 240 k-points, bands at 230 k-points): 11 s on 16 vCPUs (AMD EPYC).", "Our DFT code, r²SCAN single point with density of states (8 atoms, 96 k-points, 768-point k-mesh for the density of states): 35 s on 4 vCPUs (AMD EPYC).", "Our DFT code, r²SCAN+SOC single point with density of states (8 atoms, 96 k-points, 768-point k-mesh for the density of states): 44 s on 16 vCPUs (AMD EPYC).", "Together these used 45 vCPU-minutes."]}}